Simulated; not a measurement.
{"formula": "K2WCl4F2", "space_group": "C2/m", "property": "refractive index and optical absorption", "method": {"name": "r²SCAN+U+rVV10 by independent particles, moved to HSE06's gap, without excitons, local fields, phonons or spin–orbit coupling", "program": "dft", "known_error": "We have no test on magnets, and in our tests on 54 other crystals with direct gaps over 1.2 eV, it missed the refractive index measured below the gap by 3% on average."}, "notes": ["In a magnet one shift for all transitions is crude, and those within an ion's own shell, which colour many such crystals, are missing. If p, d or f levels of W form a band edge, spin–orbit coupling mixes them, which can brighten a weak or forbidden transition, though not one that parity forbids, and can shrink the spread between polarisations.", "Spin–orbit coupling, which is left out, may change the gap and this spectrum.", "The onsets share the error of HSE06's gap. In our one test on a magnet of a 4d or 5d metal HSE06's gap was about 2 eV wider than the measured one, and in 44 magnetic insulators of 3d metals it missed by 0.7 eV on average.", "The remaining notes are on the crystal's structure and ground state.", "The magnetic orders were compared without spin–orbit coupling, which is strong on W, and can change which is lowest.", "r²SCAN+U+rVV10 can choose the wrong magnetic order, or give one to a crystal that really has none."], "caution": "Some of these results are doubtful; see the notes after them.", "values": {"refractive_index_at_long_wavelengths": 1.8, "electronic_permittivity": 3.25, "refractive_index_at_589_nm": 1.84, "refractive_index_at_589_nm_by_polarisation": {"at 49° from a": 1.73, "at 38° from c": 1.87, "nearly perpendicular to the ac plane": 1.92}, "birefringence_at_long_wavelengths": 0.157, "birefringence_at_589_nm": 0.189, "abbe_number": null, "onset_of_direct_absorption_at_1_per_μm_eV": 3.35, "onset_above_band_gap_eV": 1.61, "onset_of_direct_absorption_at_10_per_μm_eV": 3.62, "direct_absorption_at_589_nm_per_μm": 0, "efficiency_of_an_ideal_solar_cell_0.5_μm_thick_by_direct_absorption_percent": 3.3}, "structure": {"cell": {"a": 10.83, "b": 6.92, "c": 5.423, "beta": 101.07}, "sites": [["K", "4i", 0.3334, 0, 0.6814], ["W", "2a", 0, 0, 0], ["Cl", "8j", 0.1005, 0.2491, 0.7981], ["F", "4i", 0.1432, 0, 0.2773]], "relaxed_in": "r²SCAN+U+rVV10 (U = 3 eV on W)", "starting_structure": "a calculated one from the Alexandria database"}, "ground_state": {"method": "r²SCAN+U+rVV10", "program": "dft", "energy_above_hull_meV_per_atom": 0, "magnetic_order": "antiferromagnetic"}, "notes_on_the_results": {"notes": ["Every transition is moved down by 0.21 eV, which makes the least direct gap 1.83 eV, as in HSE06. The band gap in HSE06 is 1.74 eV, and without phonons nothing is absorbed between the two.", "The transition across r²SCAN+U+rVV10's least direct gap is forbidden or nearly so: its Kane energy 2|p|²/m is under 0.01 eV. No transition at that point up to 3.0 eV higher has a mean Kane energy of 1 eV.", "Direct absorption that is under 1 per μm, but can still matter in a thick piece, begins at the least direct gap of 1.83 eV.", "Some polarisation reaches 1 per μm at 1.84 eV, but from 1.94 to 2.81 eV none does, and only at 3.70 eV do they all. The first polarisation lies at 36° from a and the last at 46° from a, 54° apart. In between, the strongest absorption falls back to 0.00 per μm, at 2.10 eV.", "Up to 9 eV, the mean ε₂, smoothed by 0.1 eV, has 5 peaks, of which the lowest in energy and the most prominent are 0.79 at 3.7 eV, 1.5 at 5.0 eV, 3.2 at 7.1 eV and 2.8 at 8.1 eV.", "The mean index rises by 0.0361 from 656 to 486 nm, for an Abbe number of 23.3, which doesn't count, since the crystal absorbs at or near those wavelengths.", "Sunlight (AM1.5G) offers 21.3 mA/cm² above the band gap of 1.74 eV, of which a film 500 nm thick on a mirror, with no reflection at its front, absorbs 2.6 by direct transitions. With only the radiative loss of a perfect absorber with that gap, a film's efficiency would be 3.3%.", "A weaker band lies below the main absorption, and the onset at 1 per μm may be either's.", "The remaining notes are on the crystal's structure and ground state.", "The gap in r²SCAN+U+rVV10 may be too narrow, but a U on Mo or W can also open a gap in a crystal that is really a metal."]}, "run_times": {"this_property": ["HSE06 single point with band energies, 2 runs (18 atoms, 18 k-points, bands at 7 k-points, spin-polarised): 46 to 94 s each on 16 vCPUs.", "PBEsol+U single point, 2 runs (18 atoms, 12 k-points, spin-polarised): 10 to 16 s each on 4 vCPUs (Intel Xeon).", "PBEsol+U search for the lowest filling of the orbitals (18 atoms, 12 k-points, spin-polarised, light settings): 3.2 min on 4 vCPUs (Intel Xeon).", "r²SCAN+U+rVV10 single point with independent-particle optics (18 atoms, 112 k-points, 159 bands, k·p interpolation between the k-points, spin-polarised): 2.3 min on 16 vCPUs (Intel Xeon).", "r²SCAN+U+rVV10 single point with independent-particle optics (18 atoms, 112 k-points, 1 k-point for the optics, 40 empty bands, spin-polarised): 45 s on 16 vCPUs (AMD EPYC).", "Together these used 1.7 vCPU-hours."]}}